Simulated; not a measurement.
{"formula": "Cu2InF6", "space_group": "Pnnm", "property": "magnetic ordering temperature, exchange couplings and magnons", "method": {"name": "r²SCAN+U (U = 3 eV on Cu) fit to collinear orders' energies, with a classical Monte Carlo", "program": "The DFT code and UppASD 6.0.2", "known_error": "Our tests had too few crystals with such spins to give its error."}, "notes": ["These values belong to the calculated collinear order, which may well not be the real one, and another order would have others.", "The couplings are from the energies of collinear orders, with the relaxed crystal held. 21 runs were made, in cells of up to 36 atoms. The k-meshes have 36 to 90 points.", "The Curie–Weiss temperature is much rougher than an ordering temperature, and can have the wrong sign where couplings compete.", "With the same couplings, quantum spins S would have mean-field and Curie–Weiss temperatures (S + 1)/S times as large as these classical ones.", "With a U the couplings and magnons may still be too strong. Classical spins order too low, which can hide that in the temperature.", "The remaining notes are on the crystal's structure and ground state.", "In our tests on five chlorides and bromides, the gap in r²SCAN with a U was up to 1.5 eV too narrow. We have tested no fluoride, whose gap may be several eV too narrow.", "r²SCAN+U can choose the wrong magnetic order, or give one to a crystal that really has none."], "caution": "The crystal's structure or ground state is in some doubt; see the notes after the results.", "structure": {"cell": {"a": 4.756, "b": 5.769, "c": 8.92}, "sites": [["Cu", "4e", 0, 0, 0.1824], ["In", "2c", 0, 0.5, 0], ["F", "4g", 0.1815, 0.1665, 0], ["F", "8h", 0.2496, 0.1454, 0.334]], "relaxed_in": "r²SCAN+U (U = 3 eV on Cu)", "starting_structure": "a calculated one from the Alexandria database"}, "values": {"curie_temperature_K": null}, "ground_state": {"method": "r²SCAN+U", "program": "dft", "energy_above_hull_meV_per_atom": 95, "magnetic_order": "ferromagnetic"}, "notes_on_the_results": {"notes": ["Without a U, this fit gave KCuF₃ five times its measured temperature, so with spins on Cu none of the figures below is given as a value.", "They are fitted to E = −Σ J e·e over pairs of unit vectors, so a positive J favours parallel spins. There are 7 couplings, out to 5.8 Å, which take in those of longer bonds. Of the couplings, 5 are too small to tell from none, and taken as none. The fit misses the energies by 1.6 meV per spin, where those energies span 52 meV per spin. So large a misfit could hide weak couplings that matter, so the results are rough. The spins are Cu 0.5 μB, by the orders' net moments.", "The chief couplings in meV, each with the first atom's number of such neighbours: Cu–Cu +42.6 (1 at 3.25 Å), +5.8 (1 at 5.67 Å).", "All of one atom's couplings add up to: Cu +48.3 meV.", "In the model this order is stable against every small turn, so no spiral, canting or other order lies lower.", "In a classical Monte Carlo (UppASD) it orders at 3.5 K, against 187 K in mean field. Its couplings of over a twentieth of the strongest join the spins only into chains. The Monte Carlo's figure then rests on what little holds the order together, and on the shape of the sample that was simulated, so it isn't given as a value. Whether and where the real crystal orders would also depend on quantum fluctuations and on the anisotropy, which is left out. The Curie–Weiss temperature is +187 K.", "Magnons, by UppASD's linear spin-wave theory without anisotropy: their band is 387 meV wide, and some spins twist almost freely, at least in one direction, so no stiffness is given for the long waves.", "The remaining notes are on the crystal's structure and ground state.", "The lowest calculated mixture of competing phases rests on the fitted energy of Cu, with which that metal's compounds are usually off by 0.1 eV for each of its atoms, and seldom by over 0.3. Alloys and other metal-rich compounds of Cu are left out in r²SCAN+U, and one of them might lower the mixture."]}, "run_times": {"this_property": ["r²SCAN+U single point, 3 runs (18 atoms, 90 k-points, spin-polarised): 29 to 57 s each on 4 vCPUs (AMD EPYC), summing to 2.2 min.", "r²SCAN+U single point, 18 runs (spin-polarised): from 15 s (18 atoms, 90 k-points) to 52 s (36 atoms, 40 k-points) on 16 vCPUs, summing to 7.1 min.", "UppASD, classical Heisenberg Monte Carlo temperature scan with the model's ground state and spin waves (4 spins and 4 couplings per cell, supercells of some thousands of spins): 17 s on 16 vCPUs (Intel Xeon).", "Together these used 2.1 vCPU-hours."]}}